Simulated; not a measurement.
{"material": "amorphous Ta₁O₂.₁₄N₀.₂₄ on Ga₂AsSb", "family": "amorphous insulators on silicon, germanium and other cubic channels", "design": {"channel": "Ga2AsSb", "host": "Ta", "guest": null, "share": 0.3, "nitrogen": 0.1}, "what": "one periodic stack of amorphous Ta₁O₂.₁₄N₀.₂₄ and Ga₂AsSb(001), with two interfaces", "formula": "Ga48Ta41As20N11O98Sb20", "method": "A stack is periodic, with two abrupt interfaces on Ga₂AsSb(001), and has no native oxide, interlayer, hydrogen or fixed charge. Both of the channel's faces end in Ga. The insulator has just enough extra anions to take the electrons of the faces' cut bonds. The channel is an unstrained, ordered cell of eight atoms, and not a random alloy. The insulator was melted and quenched between the faces by the learned potential PET-MAD, with every mass set to 25 u, under restraints that keep the channel whole, its back bonds free of anions, the anions apart and the film unpolarised. Then r²SCAN relaxed it for up to about eight steps at one k-point, with the channel's inner planes held, and lined up the two sides by the potentials at their atoms. The insulator's edges are medians over 6 cells of the glass alone, which PET-MAD quenched and r²SCAN relaxed. They are from PBE0 with 1/ε∞ of exact exchange, in one snapshot of PET-MAD's zero-point and 300 K vibrations. The channel's edges are HSE06's at r²SCAN's lattice, with the valence edge raised as spin–orbit coupling raises r²SCAN's. The code is our DFT code, but for the channel's lattice and spin–orbit shift and the glass's ε∞, which are VASP's.", "check_against_measurements": {"summary": "This method failed its check, against internal photoemission from one group on 12 channels and photoemission from seven groups on silicon. Between channels, a change in the insulator's conduction edge over the channel's valence edge was 0.68 eV off (root mean square), where 0.5 was allowed and predicting no change gives 0.70. A change of insulator was 0.69 eV off for electrons, against 0.64, and 0.87 for holes, against 0.92. Without silica, both were about twice as far off as predicting no change. Against internal photoemission, the conduction edges of insulators other than silica lay 0.5 eV too low on silicon, on average, and 0.5 eV too high on germanium. Barriers for holes were 0.7 eV too high on average, and Al₂O₃'s and HfO₂'s on silicon 0.9 to 2.3 eV too high. Nine of the alloy channels weren't compared, SiGe among them. The channel's gap, which the barrier for electrons subtracts, is unchecked, as are the density, the permittivity and the bonds.", "properties": {}}, "caveats": ["The potential feels no long-range field, and it sets where the ions near the interface end up, and so the interface's dipole. Melting eight pairs again in r²SCAN moved their mean barriers by up to 0.7 eV, and the standard errors leave that out.", "A stack has a gap if r²SCAN gives it over 0.3 eV at its one k-point. The others are averaged in, and the mean is unsound if they are the majority.", "By our own rule, a cell is partly crystallised if its cations' strongest Bragg peak is over half a perfect crystal's. Glassy ones have 0.15 to 0.4 of it, and some lie between.", "The hybrid's gaps of these glasses can miss those of real films by about 2 eV either way. Silica's is 9.9 eV against a measured 8.9 (Afanas'ev and Stesmans, 2000)."], "this_stack": {"electron_barrier_ev": 2.148, "hole_barrier_ev": 2.229, "r2scan_gap_at_one_k_point_ev": 1.153}, "mean_of_all_stacks": {"electron_barrier_ev": 1.394, "hole_barrier_ev": 2.983, "percent_with_a_gap": 100.0}, "partly_crystallised": false, "strongest_bragg_peak_of_the_cations": 0.214, "mean_atom_of_the_channel_faces": {"bonds_to_insulator_anions": 2.062, "bonds_to_insulator_cations": 0.0, "bonds_along_the_face": 0.0, "share_with_under_four_bonds": 0.0}, "largest_force_left_ev_angstrom": 0.227, "quench_ps": 13.8, "structure_from_learned_potential": {"lattice_angstrom": [[11.814, 0.0, 0.0], [0.0, 11.814, 0.0], [0.0, 0.0, 33.548]], "sites_fractional": [["Ga", 0.05, 0.0293, 0.441], ["Ga", 0.2152, 0.2492, 0.4344], ["Ga", 0.9683, 0.4733, 0.4435], ["Ga", 0.2834, 0.7679, 0.4452], ["Ga", 0.4729, 0.9699, 0.4313], ["Ga", 0.7809, 0.2641, 0.4499], ["Ga", 0.5371, 0.4959, 0.4316], ["Ga", 0.7105, 0.7262, 0.4409], ["As", 0.1048, 0.3785, 0.3946], ["Sb", 0.3661, 0.1302, 0.3939], ["As", 0.1408, 0.8754, 0.3993], ["Sb", 0.376, 0.6166, 0.3975], ["As", 0.6461, 0.36, 0.3951], ["Sb", 0.8772, 0.1185, 0.401], ["As", 0.6146, 0.8622, 0.3945], ["Sb", 0.871, 0.6274, 0.3989], ["Ga", 0.0008, 0.2441, 0.3522], ["Ga", 0.2403, 0.9992, 0.3511], ["Ga", 0.0117, 0.754, 0.3552], ["Ga", 0.2352, 0.4971, 0.353], ["Ga", 0.5118, 0.2511, 0.3525], ["Ga", 0.7391, 0.9962, 0.3541], ["Ga", 0.5023, 0.7407, 0.3507], ["Ga", 0.7446, 0.5012, 0.3522], ["As", 0.125, 0.125, 0.3081], ["Sb", 0.375, 0.375, 0.3081], ["As", 0.125, 0.625, 0.3081], ["Sb", 0.375, 0.875, 0.3081], ["As", 0.625, 0.125, 0.3081], ["Sb", 0.875, 0.375, 0.3081], ["As", 0.625, 0.625, 0.3081], ["Sb", 0.875, 0.875, 0.3081], ["Ga", 0.0087, 0.0, 0.2641], ["Ga", 0.2413, 0.25, 0.2641], ["Ga", 0.0087, 0.5, 0.2641], ["Ga", 0.2413, 0.75, 0.2641], ["Ga", 0.5087, 0.0, 0.2641], ["Ga", 0.7413, 0.25, 0.2641], ["Ga", 0.5087, 0.5, 0.2641], ["Ga", 0.7413, 0.75, 0.2641], ["As", 0.125, 0.375, 0.2201], ["Sb", 0.375, 0.125, 0.2201], ["As", 0.125, 0.875, 0.2201], ["Sb", 0.375, 0.625, 0.2201], ["As", 0.625, 0.375, 0.2201], ["Sb", 0.875, 0.125, 0.2201], ["As", 0.625, 0.875, 0.2201], ["Sb", 0.875, 0.625, 0.2201], ["Ga", 0.0087, 0.25, 0.1761], ["Ga", 0.2413, 0.0, 0.1761], ["Ga", 0.0087, 0.75, 0.1761], ["Ga", 0.2413, 0.5, 0.1761], ["Ga", 0.5087, 0.25, 0.1761], ["Ga", 0.7413, 0.0, 0.1761], ["Ga", 0.5087, 0.75, 0.1761], ["Ga", 0.7413, 0.5, 0.1761], ["As", 0.125, 0.125, 0.1321], ["Sb", 0.375, 0.375, 0.1321], ["As", 0.125, 0.625, 0.1321], ["Sb", 0.375, 0.875, 0.1321], ["As", 0.625, 0.125, 0.1321], ["Sb", 0.875, 0.375, 0.1321], ["As", 0.625, 0.625, 0.1321], ["Sb", 0.875, 0.875, 0.1321], ["Ga", 0.0019, 0.0021, 0.0834], ["Ga", 0.2419, 0.243, 0.0892], ["Ga", 0.0077, 0.5037, 0.087], ["Ga", 0.2389, 0.746, 0.0877], ["Ga", 0.5125, 0.9968, 0.089], ["Ga", 0.7504, 0.241, 0.0901], ["Ga", 0.5147, 0.5003, 0.0895], ["Ga", 0.7449, 0.7512, 0.0848], ["As", 0.1336, 0.3772, 0.0484], ["Sb", 0.3703, 0.109, 0.0465], ["As", 0.1216, 0.8556, 0.0396], ["Sb", 0.3877, 0.633, 0.0464], ["As", 0.6328, 0.3686, 0.0502], ["Sb", 0.8862, 0.1501, 0.0397], ["As", 0.6297, 0.8902, 0.0398], ["Sb", 0.8825, 0.6295, 0.0373], ["Ga", 0.0407, 0.2978, 0.9893], ["Ga", 0.2636, 0.9594, 0.0023], ["Ga", 0.0201, 0.7377, 0.9828], ["Ga", 0.2938, 0.4616, 0.0127], ["Ga", 0.5005, 0.2552, 0.0121], ["Ga", 0.7165, 0.0563, 0.0007], ["Ga", 0.4891, 0.782, 0.001], ["Ga", 0.7313, 0.4972, 0.0043], ["O", 0.2537, 0.0544, 0.5215], ["O", 0.3555, 0.9718, 0.7833], ["O", 0.8448, 0.5834, 0.6942], ["O", 0.4341, 0.0999, 0.6125], ["Ta", 0.8745, 0.0335, 0.649], ["Ta", 0.9254, 0.5057, 0.9281], ["Ta", 0.5501, 0.5595, 0.5182], ["O", 0.1336, 0.3688, 0.647], ["O", 0.3644, 0.6754, 0.5967], ["O", 0.4153, 0.0309, 0.7112], ["O", 0.967, 0.4096, 0.8888], ["Ta", 0.4933, 0.0465, 0.7612], ["O", 0.7548, 0.02, 0.804], ["Ta", 0.6379, 0.6275, 0.9345], ["O", 0.391, 0.4239, 0.6216], ["O", 0.4842, 0.6993, 0.5261], ["O", 0.0217, 0.0471, 0.9005], ["N", 0.624, 0.9663, 0.7406], ["O", 0.9983, 0.7202, 0.6394], ["O", 0.2121, 0.0435, 0.877], ["O", 0.7263, 0.8637, 0.8729], ["O", 0.0379, 0.0937, 0.8118], ["Ta", 0.7606, 0.4512, 0.6845], ["O", 0.8821, 0.1709, 0.7611], ["O", 0.5557, 0.064, 0.4643], ["O", 0.7773, 0.7839, 0.7058], ["O", 0.6029, 0.1665, 0.9787], ["Ta", 0.1395, 0.1638, 0.5342], ["N", 0.5927, 0.089, 0.8949], ["O", 0.3764, 0.1839, 0.7593], ["O", 0.4696, 0.241, 0.5225], ["O", 0.1933, 0.6101, 0.6493], ["O", 0.1983, 0.9078, 0.8264], ["O", 0.6802, 0.3142, 0.874], ["N", 0.7295, 0.1961, 0.4985], ["Ta", 0.021, 0.6026, 0.5391], ["O", 0.8708, 0.3768, 0.4656], ["O", 0.5016, 0.9946, 0.5378], ["N", 0.9968, 0.1526, 0.6612], ["O", 0.1204, 0.249, 0.8793], ["O", 0.2022, 0.913, 0.6285], ["Ta", 0.341, 0.9956, 0.8383], ["Ta", 0.2068, 0.5844, 0.9133], ["Ta", 0.1138, 0.3873, 0.8559], ["O", 0.1634, 0.1833, 0.7513], ["O", 0.0051, 0.9404, 0.4842], ["Ta", 0.3598, 0.937, 0.5195], ["O", 0.301, 0.3566, 0.4624], ["Ta", 0.3684, 0.3615, 0.5116], ["Ta", 0.1519, 0.7702, 0.6596], ["O", 0.8308, 0.9912, 0.5393], ["Ta", 0.0737, 0.9839, 0.8486], ["O", 0.3192, 0.7808, 0.6716], ["O", 0.291, 0.8259, 0.5475], ["O", 0.6436, 0.0167, 0.648], ["Ta", 0.3626, 0.2926, 0.8034], ["Ta", 0.3346, 0.3347, 0.937], ["Ta", 0.2744, 0.1123, 0.7149], ["O", 0.3218, 0.1838, 0.9214], ["Ta", 0.5105, 0.4457, 0.6627], ["Ta", 0.1404, 0.0518, 0.6428], ["O", 0.2284, 0.3664, 0.813], ["N", 0.9244, 0.5133, 0.5681], ["O", 0.2563, 0.4228, 0.8934], ["O", 0.7826, 0.2342, 0.9354], ["O", 0.1262, 0.1531, 0.4683], ["Ta", 0.0239, 0.2297, 0.7725], ["O", 0.3704, 0.8665, 0.9742], ["O", 0.3523, 0.6435, 0.8946], ["Ta", 0.6211, 0.2216, 0.9213], ["Ta", 0.8749, 0.1087, 0.9242], ["N", 0.3736, 0.8895, 0.4657], ["O", 0.0517, 0.6037, 0.9447], ["O", 0.0067, 0.3292, 0.7252], ["O", 0.1899, 0.0267, 0.9616], ["O", 0.0054, 0.9492, 0.6411], ["Ta", 0.9994, 0.3112, 0.6695], ["O", 0.359, 0.1548, 0.8352], ["O", 0.6535, 0.1122, 0.565], ["O", 0.1695, 0.5945, 0.5598], ["O", 0.2602, 0.5059, 0.9595], ["N", 0.656, 0.4357, 0.6378], ["O", 0.6495, 0.4287, 0.7985], ["O", 0.8044, 0.038, 0.7019], ["O", 0.6059, 0.5591, 0.8832], ["Ta", 0.891, 0.8727, 0.5124], ["Ta", 0.5983, 0.4244, 0.8497], ["O", 0.4903, 0.6048, 0.6576], ["O", 0.1722, 0.0028, 0.7001], ["O", 0.7367, 0.7433, 0.9363], ["O", 0.9613, 0.7555, 0.5418], ["Ta", 0.3156, 0.6563, 0.5426], ["O", 0.9771, 0.1817, 0.5337], ["O", 0.4553, 0.3632, 0.8447], ["O", 0.8146, 0.0819, 0.8733], ["O", 0.0254, 0.5508, 0.4874], ["O", 0.7791, 0.6273, 0.6195], ["O", 0.6617, 0.5206, 0.5543], ["O", 0.7976, 0.0052, 0.955], ["O", 0.208, 0.751, 0.9312], ["N", 0.6084, 0.1824, 0.7635], ["Ta", 0.8652, 0.7917, 0.8971], ["O", 0.5296, 0.9983, 0.8223], ["O", 0.5144, 0.3078, 0.6961], ["O", 0.9482, 0.4137, 0.9726], ["N", 0.3878, 0.3488, 0.9914], ["O", 0.1061, 0.7808, 0.7081], ["Ta", 0.5897, 0.3479, 0.7438], ["O", 0.6093, 0.4924, 0.7129], ["Ta", 0.7876, 0.4656, 0.5935], ["O", 0.1755, 0.2858, 0.957], ["O", 0.3359, 0.4578, 0.6957], ["O", 0.9642, 0.8635, 0.8586], ["Ta", 0.361, 0.7872, 0.9208], ["O", 0.8382, 0.1151, 0.604], ["O", 0.4487, 0.3859, 0.7691], ["O", 0.1192, 0.5554, 0.8675], ["O", 0.7888, 0.3174, 0.5687], ["O", 0.4985, 0.3282, 0.9227], ["Ta", 0.674, 0.0037, 0.8546], ["O", 0.7778, 0.8082, 0.4821], ["O", 0.9528, 0.8184, 0.9421], ["Ta", 0.7418, 0.0907, 0.7549], ["O", 0.5578, 0.81, 0.6766], ["O", 0.7516, 0.3341, 0.7225], ["Ta", 0.2597, 0.4687, 0.6503], ["N", 0.8759, 0.3909, 0.645], ["O", 0.2279, 0.2948, 0.5353], ["Ta", 0.6772, 0.8992, 0.6903], ["O", 0.7634, 0.5084, 0.9446], ["O", 0.6058, 0.584, 0.9872], ["O", 0.513, 0.4279, 0.4819], ["Ta", 0.8188, 0.1712, 0.55], ["O", 0.249, 0.1729, 0.6649], ["O", 0.5053, 0.7313, 0.9439], ["O", 0.8813, 0.639, 0.8898], ["O", 0.621, 0.6082, 0.465], ["Ta", 0.1581, 0.1396, 0.9251], ["O", 0.4972, 0.865, 0.6047], ["O", 0.0154, 0.3415, 0.8119], ["Ta", 0.5504, 0.0163, 0.6017], ["N", 0.3942, 0.5033, 0.5373], ["O", 0.1399, 0.1201, 0.5876], ["O", 0.0034, 0.177, 0.9542], ["O", 0.2586, 0.6797, 0.4895], ["Ta", 0.4404, 0.7482, 0.6407], ["Ta", 0.8513, 0.7142, 0.6578], ["O", 0.8052, 0.8755, 0.6424], ["O", 0.3908, 0.8894, 0.8806], ["Ta", 0.5841, 0.1337, 0.5121]]}, "structure_after_r2scan": {"lattice_angstrom": [[11.814, 0.0, 0.0], [0.0, 11.814, 0.0], [0.0, 0.0, 33.548]], "sites_fractional": [["Ga", 0.0513, 0.0274, 0.4397], ["Ga", 0.2151, 0.2505, 0.4327], ["Ga", 0.9699, 0.4737, 0.4434], ["Ga", 0.2818, 0.7603, 0.4475], ["Ga", 0.4727, 0.9612, 0.4331], ["Ga", 0.7843, 0.2645, 0.4499], ["Ga", 0.5407, 0.497, 0.4311], ["Ga", 0.7114, 0.7284, 0.4412], ["As", 0.1022, 0.3775, 0.3935], ["Sb", 0.3706, 0.128, 0.3963], ["As", 0.1438, 0.8739, 0.3994], ["Sb", 0.3755, 0.6136, 0.3984], ["As", 0.6489, 0.3612, 0.3947], ["Sb", 0.877, 0.1161, 0.4011], ["As", 0.6125, 0.8582, 0.394], ["Sb", 0.8718, 0.6285, 0.3994], ["Ga", 0.9983, 0.2412, 0.3517], ["Ga", 0.2431, 0.0011, 0.3515], ["Ga", 0.012, 0.7548, 0.3552], ["Ga", 0.2345, 0.4959, 0.3528], ["Ga", 0.5119, 0.2509, 0.3528], ["Ga", 0.7382, 0.9954, 0.3543], ["Ga", 0.4999, 0.7378, 0.3504], ["Ga", 0.7465, 0.5034, 0.3519], ["As", 0.125, 0.125, 0.3081], ["Sb", 0.375, 0.375, 0.3081], ["As", 0.125, 0.625, 0.3081], ["Sb", 0.375, 0.875, 0.3081], ["As", 0.625, 0.125, 0.3081], ["Sb", 0.875, 0.375, 0.3081], ["As", 0.625, 0.625, 0.3081], ["Sb", 0.875, 0.875, 0.3081], ["Ga", 0.0087, 0.0, 0.2641], ["Ga", 0.2413, 0.25, 0.2641], ["Ga", 0.0087, 0.5, 0.2641], ["Ga", 0.2413, 0.75, 0.2641], ["Ga", 0.5087, 0.0, 0.2641], ["Ga", 0.7413, 0.25, 0.2641], ["Ga", 0.5087, 0.5, 0.2641], ["Ga", 0.7413, 0.75, 0.2641], ["As", 0.125, 0.375, 0.2201], ["Sb", 0.375, 0.125, 0.2201], ["As", 0.125, 0.875, 0.2201], ["Sb", 0.375, 0.625, 0.2201], ["As", 0.625, 0.375, 0.2201], ["Sb", 0.875, 0.125, 0.2201], ["As", 0.625, 0.875, 0.2201], ["Sb", 0.875, 0.625, 0.2201], ["Ga", 0.0087, 0.25, 0.1761], ["Ga", 0.2413, 0.0, 0.1761], ["Ga", 0.0087, 0.75, 0.1761], ["Ga", 0.2413, 0.5, 0.1761], ["Ga", 0.5087, 0.25, 0.1761], ["Ga", 0.7413, 0.0, 0.1761], ["Ga", 0.5087, 0.75, 0.1761], ["Ga", 0.7413, 0.5, 0.1761], ["As", 0.125, 0.125, 0.1321], ["Sb", 0.375, 0.375, 0.1321], ["As", 0.125, 0.625, 0.1321], ["Sb", 0.375, 0.875, 0.1321], ["As", 0.625, 0.125, 0.1321], ["Sb", 0.875, 0.375, 0.1321], ["As", 0.625, 0.625, 0.1321], ["Sb", 0.875, 0.875, 0.1321], ["Ga", 0.9993, 0.0047, 0.0834], ["Ga", 0.2411, 0.2443, 0.0891], ["Ga", 0.0063, 0.5067, 0.0872], ["Ga", 0.236, 0.7493, 0.0874], ["Ga", 0.5105, 0.9994, 0.0886], ["Ga", 0.748, 0.2442, 0.0896], ["Ga", 0.5123, 0.5036, 0.0894], ["Ga", 0.7443, 0.7542, 0.0841], ["As", 0.1329, 0.3807, 0.0485], ["Sb", 0.3715, 0.1149, 0.0455], ["As", 0.1185, 0.8611, 0.0385], ["Sb", 0.3853, 0.637, 0.0462], ["As", 0.6311, 0.3741, 0.0491], ["Sb", 0.886, 0.1545, 0.039], ["As", 0.6292, 0.8956, 0.0387], ["Sb", 0.8857, 0.6366, 0.0368], ["Ga", 0.0413, 0.3068, 0.9885], ["Ga", 0.2629, 0.9663, 0.0023], ["Ga", 0.0187, 0.7502, 0.9803], ["Ga", 0.2921, 0.4669, 0.0125], ["Ga", 0.4987, 0.2619, 0.0102], ["Ga", 0.7146, 0.0633, 0.999], ["Ga", 0.4886, 0.7847, 0.0012], ["Ga", 0.7284, 0.5113, 0.0055], ["O", 0.2344, 0.0395, 0.5209], ["O", 0.3461, 0.998, 0.782], ["O", 0.8331, 0.5818, 0.6937], ["O", 0.4203, 0.1127, 0.6061], ["Ta", 0.8854, 0.0425, 0.6503], ["Ta", 0.9229, 0.5199, 0.927], ["Ta", 0.5522, 0.5571, 0.5184], ["O", 0.144, 0.4035, 0.6423], ["O", 0.3473, 0.6559, 0.6038], ["O", 0.4187, 0.0535, 0.7118], ["O", 0.9541, 0.4228, 0.8865], ["Ta", 0.4917, 0.0712, 0.7629], ["O", 0.7415, 0.0832, 0.8013], ["Ta", 0.6372, 0.6428, 0.9343], ["O", 0.4024, 0.4384, 0.6178], ["O", 0.4823, 0.6938, 0.531], ["O", 0.0249, 0.0568, 0.9004], ["N", 0.629, 0.006, 0.7386], ["O", 0.9766, 0.7398, 0.6477], ["O", 0.211, 0.06, 0.875], ["O", 0.7304, 0.882, 0.8665], ["O", 0.0397, 0.1131, 0.8108], ["Ta", 0.7604, 0.4395, 0.6849], ["O", 0.8907, 0.1783, 0.7557], ["O", 0.5744, 0.0413, 0.4641], ["O", 0.744, 0.7893, 0.7044], ["O", 0.6036, 0.1747, 0.9765], ["Ta", 0.1362, 0.1645, 0.5316], ["N", 0.5969, 0.105, 0.891], ["O", 0.3679, 0.2054, 0.7597], ["O", 0.4642, 0.2289, 0.5115], ["O", 0.1606, 0.6437, 0.6472], ["O", 0.1959, 0.9205, 0.8261], ["O", 0.6802, 0.3305, 0.8732], ["N", 0.7301, 0.197, 0.4984], ["Ta", 0.0278, 0.599, 0.5393], ["O", 0.8732, 0.377, 0.4656], ["O", 0.4915, 0.9938, 0.5366], ["N", 0.0074, 0.1688, 0.6568], ["O", 0.1117, 0.264, 0.8806], ["O", 0.2094, 0.9323, 0.6258], ["Ta", 0.3382, 0.0087, 0.8375], ["Ta", 0.2049, 0.596, 0.9142], ["Ta", 0.1024, 0.3999, 0.856], ["O", 0.1594, 0.199, 0.7487], ["O", 0.0044, 0.9377, 0.4819], ["Ta", 0.3503, 0.9316, 0.5213], ["O", 0.2994, 0.3656, 0.4587], ["Ta", 0.3694, 0.359, 0.5071], ["Ta", 0.1316, 0.8038, 0.6629], ["O", 0.8362, 0.9923, 0.5383], ["Ta", 0.0712, 0.999, 0.847], ["O", 0.3051, 0.787, 0.6713], ["O", 0.2934, 0.8159, 0.5507], ["O", 0.6207, 0.0261, 0.6455], ["Ta", 0.3563, 0.3079, 0.805], ["Ta", 0.3335, 0.3454, 0.9355], ["Ta", 0.2758, 0.1281, 0.7147], ["O", 0.3225, 0.1951, 0.9196], ["Ta", 0.5027, 0.4681, 0.6588], ["Ta", 0.151, 0.0705, 0.6411], ["O", 0.2193, 0.3747, 0.8137], ["N", 0.9228, 0.5156, 0.5671], ["O", 0.2504, 0.4341, 0.8937], ["O", 0.7846, 0.2465, 0.9337], ["O", 0.1253, 0.1544, 0.4663], ["Ta", 0.023, 0.2448, 0.7709], ["O", 0.3705, 0.8737, 0.9752], ["O", 0.3484, 0.6554, 0.8951], ["Ta", 0.623, 0.2346, 0.9197], ["Ta", 0.8762, 0.1201, 0.9231], ["N", 0.3705, 0.8829, 0.4679], ["O", 0.0488, 0.6193, 0.9448], ["O", 0.008, 0.3454, 0.7214], ["O", 0.1931, 0.0359, 0.9609], ["O", 0.0196, 0.9542, 0.6485], ["Ta", 0.0167, 0.3302, 0.6657], ["O", 0.3618, 0.1684, 0.8354], ["O", 0.6494, 0.1081, 0.5632], ["O", 0.1745, 0.5762, 0.563], ["O", 0.2558, 0.5168, 0.96], ["N", 0.6595, 0.4363, 0.6397], ["O", 0.637, 0.4461, 0.7981], ["O", 0.7954, 0.0683, 0.6966], ["O", 0.6036, 0.5729, 0.8838], ["Ta", 0.8945, 0.871, 0.5121], ["Ta", 0.5937, 0.4396, 0.8502], ["O", 0.5207, 0.6296, 0.6543], ["O", 0.181, 0.0144, 0.6986], ["O", 0.7302, 0.7634, 0.9326], ["O", 0.9713, 0.7527, 0.5401], ["Ta", 0.3173, 0.6489, 0.5447], ["O", 0.9735, 0.1844, 0.5324], ["O", 0.4501, 0.3789, 0.8455], ["O", 0.8251, 0.0889, 0.8714], ["O", 0.0304, 0.5475, 0.4876], ["O", 0.7749, 0.6332, 0.6173], ["O", 0.6633, 0.5158, 0.5544], ["O", 0.7959, 0.0171, 0.9531], ["O", 0.206, 0.7631, 0.9327], ["N", 0.586, 0.2125, 0.7652], ["Ta", 0.863, 0.8074, 0.8948], ["O", 0.5276, 0.0089, 0.8198], ["O", 0.4867, 0.3423, 0.6965], ["O", 0.9548, 0.4242, 0.9694], ["N", 0.3895, 0.36, 0.9896], ["O", 0.1034, 0.8014, 0.713], ["Ta", 0.566, 0.3728, 0.7448], ["O", 0.6224, 0.5003, 0.715], ["Ta", 0.7885, 0.4686, 0.594], ["O", 0.1786, 0.2925, 0.9575], ["O", 0.3369, 0.5243, 0.6823], ["O", 0.9654, 0.8766, 0.8569], ["Ta", 0.358, 0.8, 0.9209], ["O", 0.8391, 0.1103, 0.6037], ["O", 0.4291, 0.4142, 0.7701], ["O", 0.1126, 0.566, 0.8691], ["O", 0.7914, 0.3167, 0.5701], ["O", 0.4989, 0.3394, 0.9216], ["Ta", 0.6794, 0.0256, 0.8502], ["O", 0.7803, 0.8078, 0.4821], ["O", 0.9484, 0.8327, 0.9406], ["Ta", 0.7319, 0.1415, 0.7485], ["O", 0.5329, 0.8445, 0.6804], ["O", 0.7313, 0.3088, 0.7202], ["Ta", 0.2567, 0.5243, 0.6368], ["N", 0.8811, 0.3974, 0.6447], ["O", 0.2306, 0.2908, 0.5305], ["Ta", 0.6664, 0.9229, 0.6891], ["O", 0.7645, 0.5257, 0.9452], ["O", 0.6089, 0.6031, 0.9882], ["O", 0.5162, 0.4277, 0.4809], ["Ta", 0.8186, 0.1711, 0.5501], ["O", 0.2533, 0.1891, 0.6641], ["O", 0.5013, 0.7388, 0.944], ["O", 0.8803, 0.6544, 0.8889], ["O", 0.6182, 0.6123, 0.4653], ["Ta", 0.1589, 0.1487, 0.9248], ["O", 0.4778, 0.8702, 0.6041], ["O", 0.0077, 0.3576, 0.8106], ["Ta", 0.5346, 0.0233, 0.5986], ["N", 0.3957, 0.4981, 0.5358], ["O", 0.1407, 0.1323, 0.5858], ["O", 0.005, 0.1858, 0.9538], ["O", 0.2538, 0.674, 0.493], ["Ta", 0.434, 0.7624, 0.6439], ["Ta", 0.8296, 0.7162, 0.6604], ["O", 0.8014, 0.8943, 0.6459], ["O", 0.3865, 0.9011, 0.88], ["Ta", 0.5865, 0.1268, 0.5093]]}, "definitions": "The barrier for holes is the channel's valence edge less the insulator's, and that for electrons is the insulator's conduction edge less the channel's. By our own rule, the glass's valence edge passes over one filled level for every 20 anions, which in oxides usually puts it 0.2 to 0.7 eV under the highest, and with nitrogen can put it further. Its conduction edge passes over up to as many empty levels that are spread over fewer than ten atoms.", "run_times": ["r²SCAN and HSE06 on the channel's crystal in our DFT code (8 atoms): 91 s on 16 vCPUs (AMD EPYC).", "melt, quench and vibrations of the glass with PET-MAD, 6 runs (98 atoms): 808 to 2,066 s each on 4 vCPUs (AMD EPYC, Intel Xeon).", "r²SCAN relaxation of the glass in our DFT code, 6 runs (98 atoms): 106 to 384 s each on 16 vCPUs (AMD EPYC).", "levels of the glass in our DFT code, once with HSE06 and twice with dielectric-dependent PBE0, 6 runs (98 atoms): 179 to 394 s each on 16 vCPUs (AMD EPYC).", "melt and quench of the insulator on the channel with PET-MAD, 10 runs (238 atoms): 737 to 4,923 s each on 16 vCPUs (AMD EPYC, Intel Xeon).", "r²SCAN relaxation of the stack in our DFT code, 10 runs (238 atoms): 312 to 1,064 s each on 16 vCPUs (AMD EPYC, Intel Xeon)."]}